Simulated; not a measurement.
{"formula": "Pb5(PO4)3Br", "space_group": "P6_3/m", "property": "orbital make-up of the electronic states", "method": {"name": "r²SCAN, with Löwdin's projections of the states", "program": "our DFT code", "known_error": "In our tests on 61 crystals, our DFT code and VASP agreed within 0.05 eV on a centre and 1 point on a share nine times in ten, but another choice of orbitals often changes a share by 10 to 60% of itself, and typically moves a centre by 0.1 eV, or by 0.3 for an early metal's d and 0.7 for a metal's p."}, "notes": ["Our DFT code projects the states on free atoms' orbitals, made orthogonal by Löwdin's method, and our own script averages over energy, so counts and shares are approximate.", "A shell's centre is the mean energy of the middle 80% of its filled states, over all its element's atoms, and its marks are the means around their 10% and 90% points. Its count includes its share of the bonds, so a formally empty shell has one too.", "What a shell has below the lowest energy that is counted, as in the 2s bands of N, O and F, is left out, so its count can be short.", "Energies are from the valence-band top, and states are counted down to −12 eV, or −17 for Pb 6s. A shell may have gaps between its marks, so its centre is a mean and needn't be a level. Weight in a distant band can pull a mark far out, and the centre too.", "The shares of the highest filled and the lowest empty state are means over any states that are degenerate with them. Those within 0.3 eV can differ, since a flatter band nearby can outweigh that state.", "The rest of the states lies in shells that aren't named, such as most elements' outer s, or in no orbital, as between the atoms.", "These states are calculated without spin–orbit coupling, which would split Br 4p and Pb 6p.", "The remaining notes are on the crystal's structure and ground state.", "The gap in r²SCAN is typically 20 to 30% too narrow, by our tests.", "With spin–orbit coupling a gap in r²SCAN is usually too narrow, so it needn't be nearer the real one than the gap without."], "caution": "The crystal's structure or ground state is in some doubt; see the notes after the results.", "structure": {"cell": {"a": 10.145, "c": 7.323}, "sites": [["Pb", "4f", "1/3", "2/3", 0.0063], ["Pb", "6h", 0.265, 0.0129, 0.25], ["P", "6h", 0.4139, 0.3765, 0.25], ["O", "6h", 0.1345, 0.6465, 0.25], ["O", "6h", 0.5335, 0.1261, 0.25], ["O", "12i", 0.0919, 0.3643, 0.5798], ["Br", "2b", 0, 0, 0]], "relaxed_in": "r²SCAN", "starting_structure": "a calculated one from the Materials Cloud three-dimensional crystals database, as copied in the data set Massive Atomic Diversity"}, "values": {"filled_shells": {"Pb 6s": {"electrons_per_atom": 1.9, "centre_eV": -5.24, "lower_mark_eV": -7.9, "upper_mark_eV": -0.7}, "Pb 6p": {"electrons_per_atom": 0.9, "centre_eV": -3.5, "lower_mark_eV": -6.5, "upper_mark_eV": -1.3}, "P 3p": {"electrons_per_atom": 1.0, "centre_eV": -5.09, "lower_mark_eV": -6.3, "upper_mark_eV": -3.2}, "O 2p": {"electrons_per_atom": 5.0, "centre_eV": -2.92, "lower_mark_eV": -6.4, "upper_mark_eV": -0.8}, "Br 4p": {"electrons_per_atom": 5.4, "centre_eV": -1.33, "lower_mark_eV": -3.6, "upper_mark_eV": -0.3}}, "shares_within_0.3_eV_of_the_valence_band_top_percent": {"O 2p": 57, "Br 4p": 23, "Pb 6s": 17, "Pb 6p": 1, "the rest": 2}, "shares_within_0.3_eV_of_the_conduction_band_bottom_percent": {"Pb 6p": 78, "O 2p": 5, "P 3p": 2, "Pb 6s": 1, "the rest": 15}, "shares_of_the_highest_filled_state_percent": {"O 2p": 68, "Pb 6s": 19, "Br 4p": 10, "Pb 6p": 1, "the rest": 2}, "shares_of_the_lowest_empty_state_percent": {"Pb 6p": 78, "O 2p": 4, "P 3p": 2, "the rest": 16}}, "ground_state": {"method": "r²SCAN", "program": "our DFT code", "energy_above_hull_meV_per_atom": 0, "magnetic_order": "none"}, "notes_on_the_results": {"notes": ["The remaining notes are on the crystal's structure and ground state.", "The ground state's band edges weren't searched for again with spin–orbit coupling, so its gap with that may be too wide."]}, "run_times": {"this_property": ["Our DFT code, r²SCAN single point with density of states (42 atoms, 36 k-points, 392-point k-mesh for the density of states): 63 s on 16 vCPUs (AMD EPYC)."]}}